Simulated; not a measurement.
{"formula": "Sr2NI", "space_group": "P6_3/mmc", "property": "electric field gradients and quadrupole couplings", "method": {"name": "r²SCAN+rVV10", "program": "dft", "known_error": "In our tests on 74 crystals, 83 quadrupole couplings of various elements lay typically 10% from the measured ones, and within 25% four times in five, though small ones can be far off."}, "notes": ["The gradients are for atoms at rest. Vzz is the tensor's principal value of largest size. A coupling is the size of eQVzz/h, for the isotope's tabulated quadrupole moment Q (Stone, IAEA, INDC(NDS)-0833, 2021).", "Spin–orbit coupling is left out, which can move the gradients at and beside I. In our tests it moved some heavy elements' by next to nothing, and Bi's in Bi₂Se₃ by over half.", "The remaining notes are on the crystal's structure and ground state.", "The gap in r²SCAN+rVV10 is typically 20 to 30% too narrow, by our tests."], "structure": {"cell": {"a": 3.994, "c": 15.401}, "sites": [["Sr", "4f", "1/3", "2/3", 0.5851], ["N", "2a", 0, 0, 0], ["I", "2c", "1/3", "2/3", 0.25]], "relaxed_in": "r²SCAN+rVV10", "starting_structure": "a calculated one from the Open Quantum Materials Database"}, "values": {"sites": {"Sr": {"Vzz_1e21_V_per_m2": 3.53, "asymmetry": 0.0, "isotope": "87Sr", "quadrupole_coupling_size_MHz": 26.0, "highest_NQR_line_MHz": 4.33}, "N": {"Vzz_1e21_V_per_m2": 1.06, "asymmetry": 0.0, "isotope": "14N", "quadrupole_coupling_size_MHz": 0.526, "highest_NQR_line_MHz": 0.394}, "I": {"Vzz_1e21_V_per_m2": 17.7, "asymmetry": 0.0, "Vzz_axis": "along c", "isotope": "127I", "quadrupole_coupling_size_MHz": 295, "highest_NQR_line_MHz": 88.6}}}, "ground_state": {"method": "r²SCAN+rVV10", "program": "dft", "energy_above_hull_meV_per_atom": 0, "magnetic_order": "none"}, "notes_on_the_results": {"notes": ["By Löwdin's projections, I's p orbital along the axis of Vzz holds 1.69 electrons, and the two across it 1.79 each on average. These counts move charge from anions to cations, so they compare only between sites with like neighbours, and to about 0.03 electron. In our tests an imbalance of under 0.2 electron followed the gradient poorly."]}, "run_times": {"this_property": ["r²SCAN+rVV10 single point with electric field gradients (8 atoms, 300 k-points): 16 s on 4 vCPUs (Intel Xeon).", "r²SCAN+rVV10 single point (8 atoms, 300 k-points): 20 s on 4 vCPUs (Intel Xeon).", "Together these used 2.4 vCPU-minutes."]}}